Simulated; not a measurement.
{"formula": "Rb2KVF6", "space_group": "C2/m", "property": "Bader charges", "method": {"name": "r²SCAN+U (U = 1 eV on V), with Bader's analysis of the density", "program": "our DFT code", "known_error": "In our tests on over 100 crystals, our DFT code's and VASP's mean charges of an element differed by 0.01 e in the median, and by about 0.3 e at most, in perchlorates, where our DFT code's match a calculation with all the electrons."}, "notes": ["A Bader charge is not an oxidation state: in a salt it's usually smaller, and in an alloy it also counts how the atoms share the space.", "Our own script averages the atoms' charges, and gives any maximum of the density on a bond between two like atoms of a non-metal or metalloid to those atoms.", "The remaining notes are on the crystal's structure and ground state.", "In our tests on five chlorides and bromides, the gap in r²SCAN with a U was up to 1.5 eV too narrow. We have tested no fluoride, whose gap may be several eV too narrow.", "r²SCAN+U can choose the wrong magnetic order, or give one to a crystal that really has none.", "With a U, an order of the d orbitals can distort a crystal far more than it really does."], "caution": "The crystal's structure or ground state is in some doubt; see the notes after the results.", "values": {"mean_charges_e": {"Rb": 0.91, "K": 0.89, "V": 2.11, "F": -0.8}, "mean_basin_volumes_Å3": {"Rb": 26.3, "K": 17.8, "V": 7.7, "F": 16.0}}, "structure": {"cell": {"a": 10.818, "b": 6.192, "c": 6.372, "beta": 125.36}, "sites": [["Rb", "4i", 0.2466, 0, 0.7453], ["K", "2a", 0, 0, 0], ["V", "2d", 0, 0.5, 0.5], ["F", "4i", 0.2843, 0, 0.2267], ["F", "8j", 0.0316, 0.2786, 0.3181]], "relaxed_in": "r²SCAN+U (U = 1 eV on V)", "starting_structure": "a measured one from the Crystallography Open Database"}, "ground_state": {"method": "r²SCAN+U", "program": "our DFT code", "energy_above_hull_meV_per_atom": 0, "magnetic_order": "ferromagnetic", "kind_of_order_is_decided_in_this_method": false}, "notes_on_the_results": {"notes": ["The remaining notes are on the crystal's structure and ground state.", "The crystal's relaxation began in space group Fm-3m with 10 atoms in the primitive cell, and didn't keep that symmetry.", "The magnetic order is undecided, since the lowest states are too close to rank with confidence."]}, "run_times": {"this_property": ["Our DFT code, r²SCAN+U single point with Bader charges (10 atoms, 6×6×6 k-mesh, spin-polarised): 17 s on 16 vCPUs (AMD EPYC)."]}}